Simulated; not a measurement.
{"formula": "MnCoP2", "space_group": "P2_1/m", "property": "relaxed structure and formation energy", "method": {"name": "r²SCAN", "program": "dft", "known_error": "On magnetic metals in our tests, it missed measured formation enthalpies by 0.08 eV per atom and volumes by 2% on average. Its competing phases and elements may have used any of our builds. Put on one zero, their energies agreed within 0.13 meV per atom in nine of ten, but about one magnetic run in fifty ended in another state."}, "notes": ["A learned potential took the relaxation's first steps, and DFT finished it. No distortion of lower symmetry was looked for, except any that an order of spins or orbitals brings, so the crystal may be unstable against one.", "The hull is built from a list of measured and predicted phases of these elements, in the same method. Most of those were relaxed by a learned potential and then loosely by DFT, which in a few left the potential's cell as it was.", "In our tests the cohesive energies of 22 transition metals missed by 0.4 eV per atom on average, and a compound carries its elements' errors in proportion.", "The states at the Fermi level are averaged over about 0.1 eV.", "A label such as P1 counts that element's sites, in the structure's order.", "r²SCAN puts the magnetic metals Cr, Fe and Co too low in energy beside many of their compounds, so one that has been made can seem unstable, most of all where that element is among its competing phases. In our tests, the formation energies of CoSb, Co₂P, Zr₂Co, HfCo₂, FeGe, FeSi and Cr₃Si lay about 0.1 to 0.2 eV per atom above measured ones, but those of Pt's alloys with Cr or Fe (CrPt₃, FePt, FePt₃ and Fe₃Pt) lay about as far below.", "r²SCAN can give a metal moments that are too large, or that the real one lacks, and can choose the wrong order."], "structure": {"cell": {"a": 5.098, "b": 3.202, "c": 5.708, "beta": 90.42}, "sites": [["Mn", "2e", 0.0011, 0.25, 0.197], ["Co", "2e", 0.5006, 0.25, 0.2951], ["P", "2e", 0.1933, 0.25, 0.5714], ["P", "2e", 0.6894, 0.25, 0.9227]], "relaxed_in": "r²SCAN", "before_relaxation": {"source": "a calculated one from the Open Quantum Materials Database", "space_group": "P2_1/m", "cell": {"a": 5.123, "b": 3.136, "c": 5.737, "beta": 90.25}, "sites": [["Mn", "2e", 0.0041, 0.25, 0.1964], ["Co", "2e", 0.5038, 0.25, 0.2959], ["P", "2e", 0.1874, 0.25, 0.568], ["P", "2e", 0.6934, 0.25, 0.9247]]}}, "values": {"formation_energy_eV_per_atom": -0.532, "energy_above_hull_meV_per_atom": 52, "cohesive_energy_eV_per_atom": 4.21, "band_gap_eV": 0.0, "states_at_fermi_level_per_eV_per_atom": 0.44, "unenhanced_sommerfeld_coefficient_mJ_per_K2_per_mol_of_atoms": 1.03, "density_g_per_cm3": 6.27, "volume_Å3_per_atom": 11.65, "magnetic_order": "antiferromagnetic", "kind_of_order_is_decided_in_this_method": true, "net_moment_μB_per_formula_unit": 0.0, "dimensions_of_bonding": 3, "is_polar": false, "nearest_neighbours_Å": {"Mn–P": 2.22, "Co–P": 2.23}, "neighbours": {"Mn": "6 P at 2.22 to 2.35 Å, 2 Co at 2.60 and 2.62 Å and 2 Mn at 2.76 Å [MnP₆ octahedron, angles 70 to 106°]", "Co": "6 P at 2.23 to 2.36 Å, 2 Mn at 2.60 and 2.62 Å and 2 Co at 2.83 Å [CoP₆ octahedron, angles 71 to 104°]", "P1": "3 Co (1 at 2.23 and 2 at 2.36 Å), 3 Mn (2 at 2.30 and 1 at 2.34 Å) and 2 P at 2.66 Å", "P2": "3 Mn (1 at 2.22 and 2 at 2.35 Å), 3 Co (2 at 2.24 and 1 at 2.34 Å) and 2 P at 2.66 Å"}, "lowest_mixture_of_other_formulas": [{"formula": "MnCoP", "space_group": "Pnma", "share_of_atoms": 0.5, "formation_energy_eV_per_atom": -0.642, "structure_is_from": "the Materials Project"}, {"formula": "CoP3", "space_group": "Im-3", "share_of_atoms": 0.333, "formation_energy_eV_per_atom": -0.511, "structure_is_from": "the Materials Project"}, {"formula": "MnP", "space_group": "Pnma", "share_of_atoms": 0.167, "formation_energy_eV_per_atom": -0.558, "structure_is_from": "the Materials Project"}], "energy_above_that_mixture_meV_per_atom": 52}, "notes_on_the_results": {"notes": ["Through its 6 P, Mn shares faces with 2 Co, edges with 6 Mn, and corners with 12 Co. Through its 6 P, Co shares faces with 2 Mn, edges with 6 Co, and corners with 12 Mn.", "The formation energy is relative to antiferromagnetic δ-Mn (lower in r²SCAN than its usual form), ferromagnetic fcc Co (lower in r²SCAN than its usual form) and black P (measured enthalpies usually start from red P or else from white P, which lies higher).", "Another structure of this formula, one from the Materials Project in space group Pmc2_1, lies 4 meV per atom above the crystal, which counts as a tie, and has nearly the same volume."]}, "run_times": {"relaxation_and_ground_state": ["The learned potential PET-OMat, first guess at the structure, which DFT may not use (8 atoms): 8 s on 4 vCPUs (AMD EPYC).", "r²SCAN single point, 2 runs (8 atoms): 12 s (96 k-points, spin-polarised) and 19 s (450 k-points, light settings) on 4 vCPUs.", "r²SCAN single point, 21 runs (spin-polarised): from 5 s (8 atoms, 480 k-points, light settings) to 28 s (16 atoms, 240 k-points, light settings) on 16 vCPUs (AMD EPYC), summing to 4.8 min.", "r²SCAN relaxation, 4 runs (spin-polarised): from 17 s (8 atoms, 420 k-points, 7 steps) to 40 s (16 atoms, 243 k-points, 7 steps) on 16 vCPUs (AMD EPYC), summing to 1.8 min.", "r²SCAN single point, 3 runs (8 atoms, spin-polarised, light settings): from 69 s (420 k-points) to 84 s (486 k-points) on 16 vCPUs (AMD EPYC), summing to 3.8 min.", "r²SCAN single point with band energies (16 atoms, 500 k-points, bands at 344 k-points, spin-polarised): 36 s on 16 vCPUs (AMD EPYC).", "Together these used 3.0 vCPU-hours."]}}